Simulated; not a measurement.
{"formula": "TiCoRhSi", "space_group": "F-43m", "property": "Bader charges", "method": {"name": "r²SCAN, with Bader's analysis of the density", "program": "our DFT code", "known_error": "In our tests on over 100 crystals, our DFT code's and VASP's mean charges of an element differed by 0.01 e in the median, and by about 0.3 e at most, in perchlorates, where our DFT code's match a calculation with all the electrons."}, "notes": ["A Bader charge is not an oxidation state: in a salt it's usually smaller, and in an alloy it also counts how the atoms share the space.", "Our own script averages the atoms' charges, and gives any maximum of the density on a bond between two like atoms of a non-metal or metalloid to those atoms.", "Electrons between the atoms, as in an electride, count as an atom's unless the density has a maximum there.", "The remaining notes are on the crystal's structure and ground state.", "r²SCAN puts the magnetic metals Cr, Fe and Co too low in energy beside many of their compounds, so one that has been made can seem unstable, most of all where that element is among its competing phases.", "r²SCAN can give a metal moments that are too large, or that the real one lacks, and can choose the wrong order."], "values": {"mean_charges_e": {"Ti": 1.44, "Co": -0.19, "Rh": -1.23, "Si": -0.02}, "mean_basin_volumes_Å3": {"Ti": 8.8, "Co": 12.0, "Rh": 17.4, "Si": 13.2}}, "structure": {"cell": {"a": 5.906}, "sites": [["Ti", "4a", 0, 0, 0], ["Co", "4c", 0.25, 0.25, 0.25], ["Rh", "4d", 0.75, 0.75, 0.75], ["Si", "4b", 0.5, 0.5, 0.5]], "relaxed_in": "r²SCAN", "starting_structure": "a calculated one from the Open Quantum Materials Database"}, "ground_state": {"method": "r²SCAN", "program": "our DFT code", "energy_above_hull_meV_per_atom": 40, "magnetic_order": "ferromagnetic"}, "run_times": {"this_property": ["Our DFT code, r²SCAN single point with Bader charges (4 atoms, 16×16×16 k-mesh, spin-polarised): 55 s on 4 vCPUs (AMD EPYC)."]}}